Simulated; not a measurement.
{"formula": "AgInSnSe4", "space_group": "I-4", "property": "Raman spectrum", "method": {"name": "harmonic modes at Γ, from force constants by displacements in r²SCAN+rVV10, and Born charges and Raman tensors by perturbation theory in r²SCAN, with Placzek's formula for a powder's areas at 532 nm and 300 K, off resonance", "program": "The DFT code, with our own scripts for the modes, their symmetries and their areas", "known_error": "In our tests on 40 insulators, half of 110 measured Raman lines were met within 1.4%, and nine in ten within 7%; the line of largest area was the one that is measured strongest in 8 of 10 crystals (whose spectra we took from memory), and no efficiency was set against a measured one."}, "notes": ["Strongest means of largest area. Widths aren't calculated, and a narrow line may stand taller.", "Only a few kinds of bond are examined in naming a mode's motion, so it may also stretch others.", "Stability away from Γ wasn't calculated.", "The values leave out spin–orbit coupling.", "The remaining notes are on the crystal's structure and ground state.", "r²SCAN+rVV10 puts Cu's and Ag's filled d levels too high, so such a compound's gap is typically 0.6 to 1.1 eV too narrow, and can close."], "caution": "Some of these results are doubtful; see the notes after them.", "values": {"lines_allowed_by_symmetry": 13, "strongest_line_cm-1": 167, "strongest_line_percent_of_area": 37, "strongest_line_efficiency_1e-9_per_cm_per_sr": 11000, "total_efficiency_1e-9_per_cm_per_sr": 29000, "lines": [{"frequency_cm-1": 44, "symmetry": "E", "area_percent_of_strongest": null, "kinetic_energy_and_motion": "Ag 47%, Se 38%"}, {"frequency_cm-1": 58, "symmetry": "B", "area_percent_of_strongest": "<1", "kinetic_energy_and_motion": "Ag 54%, Se 21%, Sn 16%"}, {"frequency_cm-1": 79, "symmetry": "E", "area_percent_of_strongest": 34, "kinetic_energy_and_motion": "Se 41%, Sn 37%, In 19%"}, {"frequency_cm-1": 95, "symmetry": "B", "area_percent_of_strongest": 4, "kinetic_energy_and_motion": "Se 45%, In 44%"}, {"frequency_cm-1": 126, "symmetry": "A", "area_percent_of_strongest": 35, "kinetic_energy_and_motion": "Se 100%"}, {"frequency_cm-1": 136, "symmetry": "E", "area_percent_of_strongest": 19, "kinetic_energy_and_motion": "Se 62%, Ag 33%"}, {"frequency_cm-1": 147, "symmetry": "B", "area_percent_of_strongest": 16, "kinetic_energy_and_motion": "Se 59%, Ag 26%"}, {"frequency_cm-1": 167, "symmetry": "A", "area_percent_of_strongest": 100, "kinetic_energy_and_motion": "Se 100%"}, {"frequency_cm-1": 185, "symmetry": "B", "area_percent_of_strongest": 2, "kinetic_energy_and_motion": "Se 72%, In 28%; stretches In–Se"}, {"frequency_cm-1": 195, "symmetry": "A", "area_percent_of_strongest": 47, "kinetic_energy_and_motion": "Se 100%; stretches Sn–Se"}, {"frequency_cm-1": 206, "symmetry": "E", "area_percent_of_strongest": 4, "kinetic_energy_and_motion": "Se 55%, In 43%; stretches In–Se"}, {"frequency_cm-1": 226, "symmetry": "E", "area_percent_of_strongest": 7, "kinetic_energy_and_motion": "Se 57%, Sn 42%; stretches Sn–Se"}, {"frequency_cm-1": 239, "symmetry": "B", "area_percent_of_strongest": 2, "kinetic_energy_and_motion": "Se 55%, Sn 44%; stretches Sn–Se"}], "optical_modes_by_where_symmetry_allows_them": {"Raman": "3A", "Raman and infrared": "5B + 5E"}, "mean_electronic_permittivity": 7.87}, "structure": {"cell": {"a": 5.866, "c": 11.311}, "sites": [["Ag", "2a", 0, 0, 0], ["In", "2c", 0, 0.5, 0.25], ["Sn", "2b", 0, 0, 0.5], ["Se", "8g", 0.218, 0.2672, 0.6374]], "relaxed_in": "r²SCAN+rVV10", "starting_structure": "a calculated one from the Materials Project"}, "ground_state": {"method": "r²SCAN+rVV10", "program": "dft", "energy_above_hull_meV_per_atom": 6, "magnetic_order": "none"}, "notes_on_the_results": {"notes": ["Its lines under 50 cm⁻¹ aren't counted among the strongest, in the shares or in the efficiencies. They lie close to the laser's own line, and their areas go nearly as the inverse square of an unsure frequency. As calculated, and in percent of the strongest line above 50 cm⁻¹, the area is 35 at 44 cm⁻¹.", "In the vibration at 167 cm⁻¹, with the largest move of an atom taken as 0.1 Å, the first-order changes of length include +0.04 Å for Sn–Se (2.55 Å long), +0.07 Å for In–Se (2.61 Å long) and −0.07 Å for Ag–Se (2.65 Å long).", "With a least direct gap of only 1.06 eV in r²SCAN+rVV10, the Raman strengths are rough, and in our test a gap of 1.2 eV gave ZnO the wrong strongest line. They grow fast as a gap narrows, so any error in the gap shows in them, and a laser of 2.33 eV that is near the real gap, or above it, gives other strengths, by resonance.", "Polar modes are given at their transverse frequencies, with only the Raman area that is scattered within about 15 cm⁻¹ of those. Their longitudinal and oblique waves scatter at other frequencies, up to 249 cm⁻¹, and are left out of the lines, the total and the shares."]}, "run_times": {"this_property": ["r²SCAN+rVV10 finite-difference Γ-point phonons with their ground state (7 atoms, 128 k-points): 70 s on 16 vCPUs (Intel Xeon).", "r²SCAN DFPT permittivity and Born charges with their ground state (7 atoms, 128 k-points, 432-point k-mesh for the density and further k-points of its own for the field's response): 3.4 min on 4 vCPUs (AMD EPYC 9R45).", "r²SCAN DFPT Raman tensors and χ⁽²⁾ with their ground state (7 atoms, 4×4×4 k-mesh, 10×10×10 k-mesh for the density and further k-points of its own for the field's response): 11 min on 16 vCPUs (Intel Xeon).", "Together these used 3.4 vCPU-hours."]}}